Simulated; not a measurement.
{"formula": "La3Ge", "space_group": "P4_2/n", "property": "surface energy and work function", "of": {"face": "(0 0 1)", "terminations": ["2 La, with La at 0.15 Å, La at 0.34 Å, LaGe at 1.52 Å, LaGe at 1.85 Å, La at 3.00 Å, La at 3.23 Å, 2 La at 3.36 Å and Ge at 4.61 Å beneath it as cut", "LaGe, with La at 0.28 Å beneath it as cut"]}, "method": {"name": "r²SCAN on a slab", "program": "dft", "known_error": "In our r²SCAN tests on four faces of Fe and Ni, work functions were 0.25 to 1.0 eV too low, and Fe's mean surface energy matched measurement; other magnets' are untested."}, "notes": ["The slab was started in the crystal's magnetic order, and no other was tried at the face.", "The surface stress is rough: in our test on one face of a metal, it went from 0.8 to 1.9 N/m with the mesh and the thickness.", "The cut breaks 20.7 La–La (3.53 to 4.17 Å) and 10.9 La–Ge (3.19 to 3.33 Å) bonds per nm², for the two new faces together.", "The slab's two sides differ, so its energy and stress are their means, and any pair of numbers is in the order of the terminations.", "The slab is bare and stoichiometric. A learned potential (PET-OMat) chose its cut and starting positions, from which r²SCAN relaxed it, with its middle held. A reconstruction may have been missed, and no other thickness was tried.", "The remaining notes are on the crystal's structure and ground state.", "r²SCAN can give a metal moments that are too large, or that the real one lacks, and can choose the wrong order."], "caution": "The crystal's structure or ground state is in some doubt; see the notes after the results.", "structure": {"origin_choice": 2, "cell": {"a": 12.829, "c": 6.288}, "sites": [["La", "8g", 0.0276, 0.5714, 0.24], ["La", "8g", 0.1106, 0.2206, 0.0225], ["La", "8g", 0.1385, 0.6657, 0.7214], ["Ge", "8g", 0.0466, 0.2072, 0.5308]], "relaxed_in": "r²SCAN", "starting_structure": "a calculated one from the Open Quantum Materials Database", "slab": {"atoms": 64, "thickness_A": 12.6, "surface_cell": {"a": 12.82, "b": 12.84, "gamma": 90.2}}}, "values": {"mean_surface_energy_J_per_m2": 0.87, "work_function_eV": [2.69, 3.16], "mean_tensile_surface_stress_averaged_over_directions_N_per_m": 0.7, "outer_atoms_move_out_from_slab_middle_A": [{"La": -0.2}, {"La": -0.14, "Ge": -0.26}]}, "ground_state": {"method": "r²SCAN", "program": "dft", "energy_above_hull_meV_per_atom": 11, "magnetic_order": "ferrimagnetic"}, "notes_on_the_results": {"notes": ["Another cut of this face gives 0.82 J/m², as the mean of its two sides.", "The remaining notes are on the crystal's structure and ground state.", "In its magnetic order, a distortion shifts atoms by up to 0.08 Å, which is averaged out in the structure that is given."]}, "run_times": {"this_property": ["The learned potential PET-OMat, first guess at the structure, which DFT may not use (32 atoms): 7 s on 4 vCPUs (Intel Xeon).", "The learned potential PET-OMat, screening and relaxations of candidate slabs, 3 runs (at most 96 atoms): from 89 s (1 face) to 4.8 min (12 faces) on 16 vCPUs (AMD EPYC), summing to 8.3 min.", "r²SCAN relaxation in a fixed cell, with its SCF unconverged, 3 runs (64 atoms, 12 k-points, spin-polarised, cell with vacuum): 4.0 to 5.5 h each on 16 vCPUs (AMD EPYC), summing to 15 h.", "r²SCAN relaxation in a fixed cell, out of memory, 2 runs (64 atoms, 12 k-points, spin-polarised, cell with vacuum): 6 s each on 32 vCPUs (AMD EPYC).", "r²SCAN relaxation in a fixed cell, unfinished (64 atoms, 12 k-points, spin-polarised, cell with vacuum): 5.0 h on 16 vCPUs (AMD EPYC).", "r²SCAN relaxation in a fixed cell, 4 runs (spin-polarised, cell with vacuum): from 6.7 min (32 atoms, 18 k-points, 7 steps) to 52 min (64 atoms, 9 k-points, 9 steps) on 16 vCPUs (AMD EPYC), summing to 98 min.", "r²SCAN single point, 6 runs (spin-polarised): from 9.8 min (32 atoms, 45 k-points, cell with vacuum) to 40 min (64 atoms, 25 k-points, cell with vacuum) on 16 vCPUs (AMD EPYC), summing to 2.2 h.", "Together these used 384 vCPU-hours.", "These runs were for 6 cuts of its faces together."]}}